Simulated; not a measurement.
{"formula": "Mg3Cr2Si3O12", "space_group": "Ia-3d", "property": "lattice thermal conductivity", "of": {"temperature_K": 300}, "method": {"name": "the phonons' Boltzmann equation with three-phonon, four-phonon and isotope scattering but none by spins, and wave-like tunnelling between branches, on forces from r²SCAN+U", "program": "The DFT code, phono3py 4.13 and FourPhonon 1.3, with our own scripts for the force constants", "known_error": "In our test of r²SCAN near 300 K on 7 crystals with such strongly damped phonons, it was typically a factor of 1.4 from the measured value, and mostly too low. None of those was a metal or a magnet, or held hydrogen."}, "notes": ["The crystal is taken as perfectly ordered, and any mixing of its elements on one kind of site, as in a solid solution, would usually lower the conductivity, and greatly if their masses differ widely.", "The conductivity is a mean over directions, for the perfect lattice as it is at 0 K, whether or not that survives to this temperature.", "The force constants were fitted to the forces in 18 randomly displaced supercells, with Born charges found by perturbation theory with PBEsol+U, on the crystal as relaxed in that, with a U of 2.8 eV on Cr.", "The forces are those of the antiferromagnetic state that was calculated, at 0 K. Heat that the spins carry is left out, and so is their scattering of phonons. That scattering would lower the lattice's part, above all where the spins are disordered. In our test at 300 K, MnF₂, MnO and MnTe, and NiO and Fe₂O₃ with a U, came out at 0.7 to 1.4 times their measured conductivities, but Cr₂O₃ at 3.4 times.", "The strongest bonds set the cubic forces' share, which says little of a loosely held atom.", "The carriers' medians are weighted by the heat that each mode carries, and that of the free path needn't be the product of the other two. These medians follow whichever modes still carry the heat, so more scattering can raise them.", "Branches are counted from the lowest at each wavevector.", "The phonons' mesh has 125 wavevectors, and a listed mode's share of the heat is that of all its equivalent wavevectors together. The modes nearest Γ also stand for the longer waves that the mesh misses, so their shares, and those of the lowest frequencies, depend on the mesh.", "Tunnelling between branches is in the conductivity, and is left out of the shares of the heat and of the medians.", "The heat capacity and the diffusivity too are the vibrations' alone.", "Wavevectors q are in the reciprocal axes of the conventional cell.", "The remaining notes are on the crystal's structure and ground state.", "In our tests on oxides, the gap in r²SCAN with a U missed measured ones by 0.5 eV on average, and was about as often too wide as too narrow.", "r²SCAN+U can choose the wrong magnetic order, or give one to a crystal that really has none."], "caution": "Some of these results are doubtful; see the notes after them.", "values": {"conductivity_W_per_m_K": 2.2, "isotopically_pure_conductivity_W_per_m_K": 2.3, "conductivity_in_100_nm_grains_W_per_m_K": 2.1, "frequency_below_which_heat_is_carried_in_100_nm_grains_cm-1": {"50%": 116, "90%": 455}, "percent_of_heat_by_the_lowest_three_branches_in_100_nm_grains": 47, "lattice_thermal_diffusivity_mm2_per_s": 0.75, "isochoric_heat_capacity_MJ_per_m3_K": 2.87, "heat_carriers": {"median_free_path_nm": 3.3, "median_speed_km_per_s": 3.5, "median_lifetime_ps": 1.0, "percent_of_heat_capacity_that_carries_half_the_heat": 0.95}, "frequency_below_which_heat_is_carried_cm-1": {"50%": 93, "90%": 447}, "percent_of_heat_by_frequency_cm-1": {"0 to 100": 50, "100 to 200": 17, "200 to 300": 10, "300 to 400": 9, "400 to 500": 7, "500 to 600": 4, "over 600": 4}, "percent_of_heat_by_branch": {"1": 18, "2": 21, "3": 11, "4": 2, "5": 0, "6": 0, "7 to 240": 48}, "modes_that_carry_the_most_heat": [{"branch": 2, "at": "q = (1/5, 1/5, 0)", "equivalent_wavevectors": 12, "frequency_cm-1": 38, "speed_km_per_s": 4.4, "lifetime_ps": 5.4, "percent_of_heat": 10.8}, {"branch": 3, "at": "q = (1/5, 1/5, 0)", "equivalent_wavevectors": 12, "frequency_cm-1": 65, "speed_km_per_s": 7.6, "lifetime_ps": 1.3, "percent_of_heat": 7.6}, {"branch": 1, "at": "q = (2/5, 1/5, 1/5)", "equivalent_wavevectors": 24, "frequency_cm-1": 59, "speed_km_per_s": 4.1, "lifetime_ps": 2.5, "percent_of_heat": 6.5}, {"branch": 1, "at": "q = (1/5, 1/5, 0)", "equivalent_wavevectors": 12, "frequency_cm-1": 32, "speed_km_per_s": 4.0, "lifetime_ps": 3.5, "percent_of_heat": 6.0}, {"branch": 2, "at": "q = (2/5, 1/5, 1/5)", "equivalent_wavevectors": 24, "frequency_cm-1": 59, "speed_km_per_s": 3.8, "lifetime_ps": 1.8, "percent_of_heat": 4.1}, {"branch": 3, "at": "q = (2/5, 0, 0)", "equivalent_wavevectors": 6, "frequency_cm-1": 92, "speed_km_per_s": 6.0, "lifetime_ps": 1.5, "percent_of_heat": 2.4}, {"branch": 21, "at": "q = (3/5, 1/5, 0)", "equivalent_wavevectors": 24, "frequency_cm-1": 150, "speed_km_per_s": 4.5, "lifetime_ps": 0.87, "percent_of_heat": 2.4}, {"branch": 2, "at": "q = (3/5, 1/5, 0)", "equivalent_wavevectors": 24, "frequency_cm-1": 71, "speed_km_per_s": 3.5, "lifetime_ps": 1.3, "percent_of_heat": 2.1}], "heat_capacity_weighted_anharmonic_linewidth_percent_of_frequency": 5.7, "cubic_forces_at_classical_thermal_displacements_percent_of_harmonic": 13, "four_phonon_percent_of_heat_carrying_phonons_scattering": 10, "tunnelling_percent_of_conductivity": 60}, "structure": {"cell": {"a": 11.609}, "sites": [["Mg", "24c", 0.125, 0, 0.25], ["Cr", "16a", 0, 0, 0], ["Si", "24d", 0.375, 0, 0.25], ["O", "96h", 0.0338, 0.0541, 0.657]], "relaxed_in": "r²SCAN+U (U = 1 eV on Cr)", "starting_structure": "a calculated one from the Materials Project"}, "ground_state": {"method": "r²SCAN+U", "program": "dft", "energy_above_hull_meV_per_atom": 49, "magnetic_order": "antiferromagnetic", "kind_of_order_is_decided_in_this_method": false}, "notes_on_the_results": {"notes": ["The conductivity would be 6% higher without four-phonon scattering, and unchanged in the relaxation-time approximation.", "Our own correction for the longest sound waves, which phono3py's mesh samples poorly, gives 5% of the conductivity.", "The grains' walls are taken to scatter every phonon. The conductivity in grains includes 1.3 W/(m K) of tunnelling, which was calculated again with the walls' scattering added to the modes' widths.", "Tunnelling isn't calculated again for the mean values without four-phonon scattering and with one isotope of each element, but is held at 1.3 W/(m K).", "By the fitted force constants, the lowest optical mode at Γ is 110 cm⁻¹, with 75% of its kinetic energy on Mg and 22% on O; and the lowest mode of the waves that double the cell, at N, is 76 cm⁻¹, moving the atoms mostly across the wavevector, with 45% of its kinetic energy on O, 19% on Cr, 19% on Mg and 17% on Si. A mode can be low because its atoms are heavy, so these shares needn't show which atom is held most loosely.", "At 300 K its phonons are strongly damped. Heat then also shifts their frequencies, which is left out, and can change the value by a third or more.", "A separate calculation of its harmonic spectrum, by frozen waves, found no imaginary mode at its own wavevectors.", "The remaining notes are on the crystal's structure and ground state.", "The magnetic order is undecided, since the lowest states are too close to rank with confidence.", "The gap depends on the order: in r²SCAN+U and on the same k-points, another state, with a net moment of 1.5 μB per formula unit, has a gap that is 0.15 eV narrower."]}, "run_times": {"this_property": ["Drawing of randomly displaced supercells: 8 s on 4 vCPUs (AMD EPYC).", "r²SCAN+U single point, 18 runs (spin-polarised): from 90 s (240 atoms, 4 k-points) to 5.3 min (400 atoms, 4 k-points) on 16 vCPUs (AMD EPYC), summing to 48 min.", "PBEsol+U single point, 2 runs (80 atoms, spin-polarised): 22 s (3×3×3 k-mesh) and 25 s (4×4×4 k-mesh) on 16 vCPUs (AMD EPYC).", "PBEsol+U relaxation (80 atoms, 3×3×3 k-mesh, spin-polarised, 6 steps): 32 s on 16 vCPUs (AMD EPYC).", "PBEsol+U single point with band energies, 2 runs (80 atoms, 4×4×4 k-mesh, spin-polarised): 31 s (bands at 4 k-points) and 37 s (bands at 8 k-points) on 16 vCPUs (AMD EPYC).", "PBEsol+U DFPT permittivity and Born charges with their ground state (80 atoms, 3×3×3 k-mesh, spin-polarised): 11 min on 16 vCPUs (AMD EPYC).", "phono3py and FourPhonon, phonon Boltzmann transport with three-phonon scattering and randomly sampled four-phonon processes, after a fit of force constants to given forces (80 atoms, 125 three-phonon q-points): 24 min on 32 vCPUs (Intel Xeon).", "Together these used 30 vCPU-hours."]}}